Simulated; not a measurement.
{"material": "R3m NiS(02-21) on Cmcm CaAg(001)", "family": "joints between two conductors", "design": {"substrate": "CaAg", "film": "NiS", "fit": 1}, "method": "One abrupt interface between two stoichiometric slabs in vacuum, at 0 K, with the film strained to the substrate. Indices are on the axes of each space group's standard setting. Each crystal was relaxed beforehand in r²SCAN+rVV10 in VASP. The learned potential PET-MAD ranked its faces and endings, and with D3 chose the arrangement, and but for magnetic metals and some other magnets set the film's thinning and inner displacements and each slab's far face, which DFT holds as they are. r²SCAN+rVV10 in our DFT code (PAW, 480 eV, dipole correction) relaxed up to 6 Å on each side of the interface, and the same atoms of each slab alone, for up to three pairs of endings. The values are those of the pair with the highest work of separation less the cost of its two cuts, which is the potential's less what the bare slabs gain in DFT.", "check_against_measurements": {"summary": "The works were compared with published values for 30 pairs. The 6 pairs of solid elements, whose values rest on estimated surface energies, were 0.27 J/m² off (root mean square), but the 24 of a metal on a carbide, nitride or boride, mostly measured as liquid drops and then raised by 28% (the median by which the solid metals' calculated surface energies exceed their liquids' measured surface tensions), were 1.3 J/m² too high on average, and their differences hardly beat predicting none (1.15 against 1.26 J/m²). The work functions of 41 faces, nearly all of elements, were 0.31 eV off, and 0.11 eV too low on average. Works between other compounds, and the distance, are unchecked. About a fifth of the library was added after this comparison: most of its magnets, ordered alloys and semimetals, every crystal of over 24 atoms, and those with Pr, Nd or a noble gas.", "properties": {"work of separation": {"bar": "missed, with an error in a change of 1.18 J/m², against a bar of 0.45 and 1.44 for predicting no change", "least_change_taken_as_resolved": "1.45 J/m²"}, "contact potential": {"bar": "missed, with an error in a change of 0.41 eV, against a bar of 0.30 and 0.82 for predicting no change", "least_change_taken_as_resolved": "0.45 eV"}}}, "warnings": ["Nothing tests how far the two crystals would react in time, or whether this interface could be grown. Other faces, endings or oxygen contents can give very different values."], "caution": "Some of these results are doubtful; see the notes after them.", "substrate": {"formula": "CaAg", "space_group": "Cmcm", "lattice_lengths_A": [3.979, 11.276, 4.695], "face": "(001)", "cells_in_the_ending": 1, "outer_planes_before_relaxing": "CaAg, CaAg at 2.3 Å", "on_the_relaxed_bare_face": "each element's outermost atom lies at a depth of 0.0 Å for Ca and 0.0 Å for Ag", "bare_work_function_eV": 3.18}, "film": {"formula": "NiS", "space_group": "R3m", "lattice_lengths_A": [9.471, 9.471, 3.118], "face": "(02-21)", "cells_in_the_ending": 1, "outer_planes_before_relaxing": "Ni, S₂ at 0.9 Å, Ni₂ at 1.2 Å, S at 1.7 Å", "on_the_relaxed_bare_face": "each element's outermost atom lies at a depth of 0.0 Å for S and 0.7 Å for Ni", "note": "The lattice lengths are the unstrained crystal's, and the bare levels the strained film's.", "bare_work_function_eV": 5.39}, "fit": "2 cells of NiS(02-21) on 3 of CaAg(001), with [10-1-2] along [1-10], in 67.3 Å² and 90 atoms; the film is strained by +3.0% and +0.5% in the plane and −1.2% along its normal", "values": {"work_of_separation_J_per_m2": 2.27, "shortest_distance_across_A": 2.5, "contact_potential_eV": 2.22}, "standard_errors": {}, "definitions": {"work_of_separation_J_per_m2": "The energy to part the interface into two relaxed slabs, with the film still strained.", "shortest_distance_across_A": "The shortest distance between an atom of the substrate and one of the film.", "contact_potential_eV": "The film's work function less the substrate's, on the bare faces that join."}, "search": ["the learned potential PET-MAD, with D3's dispersion, relaxed 32 placings, and has a work of separation of 2.30 J/m² for this one", "CaAg ends, before relaxing and in one cell of its face, in CaAg, CaAg at 2.3 Å", "NiS ends, before relaxing and in one cell of its face, in Ni, S₂ at 0.9 Å, Ni₂ at 1.2 Å, S at 1.7 Å"], "other_endings": [], "bonding": "shortest distance across 2.50 Å (S–Ag, the film's atom first); contacts within 1.17 times their covalent radii and 0.7 Å of both atoms' shortest: S–Ag 7.4 per nm² at 2.50–2.92 Å, S–Ca 13.4 per nm² at 2.67–3.05 Å, Ni–Ag 4.5 per nm² at 2.75–3.00 Å, Ni–Ca 8.9 per nm² at 2.91–3.33 Å", "structure": {"cell_A": [[-1.99, 5.638, 0.0], [-9.949, -5.638, 0.0], [0.0, 0.0, 35.84]], "symbols": "Ca Ag Ca Ag Ca Ag Ca Ag Ca Ag Ca Ag Ca Ag Ca Ag Ca Ag Ca Ag Ca Ag Ca Ag Ca Ag Ca Ag Ca Ag S Ni Ni S S Ni S Ni Ni S S Ni S Ni Ni S S Ni S Ni Ni S S Ni S Ni Ni S S Ni S Ni Ni S S Ni S Ni Ni S S Ni S Ni Ni S S Ni S Ni Ni S S Ni S Ni Ni S S Ni", "substrate_atoms": 30, "positions_from_the_learned_potential_A": [[-3.98, -1.54, 6.98], [-5.97, 0.93, 7.0], [-3.98, 1.61, 9.24], [-1.99, -0.86, 9.23], [-3.98, -1.6, 11.54], [-5.97, 0.82, 11.54], [-3.97, 1.63, 13.81], [-2.04, -0.8, 13.99], [-4.18, -1.85, 16.34], [-5.96, 0.76, 16.02], [-1.99, 4.1, 6.98], [-1.99, 0.93, 7.0], [-9.95, -4.03, 9.24], [-9.95, -0.86, 9.23], [-1.99, 4.04, 11.54], [-1.99, 0.82, 11.54], [-10.04, -3.96, 14.1], [-10.06, -0.73, 13.88], [-1.98, 4.17, 16.36], [-2.32, 0.88, 16.3], [-7.96, -1.54, 6.98], [-9.95, 0.93, 7.0], [-7.96, 1.61, 9.24], [-5.97, -0.86, 9.23], [-7.96, -1.6, 11.54], [-9.95, 0.82, 11.54], [-7.91, 1.59, 13.71], [-5.9, -0.87, 13.83], [-7.98, -1.45, 16.08], [-9.65, 1.0, 16.07], [-11.23, -1.39, 28.86], [-1.16, 2.21, 28.23], [-3.24, 3.69, 28.24], [-8.89, -3.62, 28.32], [-2.16, 0.07, 28.31], [-10.26, -0.01, 27.44], [-2.3, 2.8, 26.46], [-2.25, 0.62, 26.13], [-8.36, -3.51, 26.13], [-9.92, -5.2, 25.8], [-9.29, -1.42, 25.8], [-11.35, -1.55, 24.89], [-9.32, 1.32, 24.15], [-9.3, -0.86, 23.64], [-9.38, -5.03, 23.64], [-3.05, 4.58, 23.35], [-10.34, -2.95, 23.35], [-2.43, 2.6, 22.47], [-10.39, -0.13, 21.69], [-10.22, -2.35, 21.27], [-2.54, 4.79, 21.2], [-8.06, -2.4, 20.85], [-1.44, 1.33, 20.78], [-9.39, 1.22, 20.26], [-2.01, 4.41, 19.08], [-1.09, 2.42, 18.94], [-8.57, -2.4, 18.78], [-9.88, -3.31, 17.09], [-9.07, -0.09, 18.45], [-9.14, -4.95, 18.37], [-5.26, -1.39, 28.86], [-7.13, 2.21, 28.23], [-7.22, -1.95, 28.24], [-4.91, 2.02, 28.32], [-8.13, 0.07, 28.31], [-4.29, -0.01, 27.44], [-6.28, -2.83, 26.46], [-8.22, 0.62, 26.13], [-4.38, 2.13, 26.13], [-5.94, 0.44, 25.8], [-3.32, -1.42, 25.8], [-5.38, -1.55, 24.89], [-3.35, 1.32, 24.15], [-3.33, -0.86, 23.64], [-5.41, 0.61, 23.64], [-7.03, -1.06, 23.35], [-6.36, 2.69, 23.35], [-6.42, -3.03, 22.41], [-4.41, -0.19, 21.55], [-4.26, -2.37, 21.3], [-6.5, -0.73, 21.24], [-4.08, 3.0, 20.96], [-7.27, 1.32, 20.78], [-3.49, 1.16, 19.89], [-6.35, -2.19, 18.12], [-7.38, 1.43, 18.57], [-3.94, 3.45, 18.79], [-5.26, 1.82, 18.18], [-3.14, -0.43, 18.36], [-5.39, -0.28, 18.65]], "relaxed_positions_A": [[-3.98, -1.54, 6.98], [-5.97, 0.93, 7.0], [-3.98, 1.61, 9.24], [-1.99, -0.86, 9.23], [-3.98, -1.6, 11.54], [-5.97, 0.82, 11.54], [-3.97, 1.64, 13.84], [-2.02, -0.77, 13.98], [-4.16, -1.83, 16.38], [-5.95, 0.76, 16.05], [-1.99, 4.1, 6.98], [-1.99, 0.93, 7.0], [-9.95, -4.03, 9.24], [-9.95, -0.86, 9.23], [-1.99, 4.04, 11.54], [-1.99, 0.82, 11.54], [-10.03, -3.93, 14.12], [-10.05, -0.71, 13.87], [-1.98, 4.18, 16.41], [-2.3, 0.88, 16.32], [-7.96, -1.54, 6.98], [-9.95, 0.93, 7.0], [-7.96, 1.61, 9.24], [-5.97, -0.86, 9.23], [-7.96, -1.6, 11.54], [-9.95, 0.82, 11.54], [-7.93, 1.61, 13.74], [-5.9, -0.84, 13.82], [-7.98, -1.42, 16.11], [-9.72, 0.98, 16.1], [-11.21, -1.37, 28.91], [-1.14, 2.23, 28.28], [-3.22, 3.71, 28.29], [-8.88, -3.6, 28.37], [-2.15, 0.09, 28.37], [-10.24, 0.01, 27.49], [-2.29, 2.82, 26.51], [-2.23, 0.64, 26.18], [-8.34, -3.49, 26.18], [-9.9, -5.18, 25.85], [-9.27, -1.4, 25.85], [-11.33, -1.53, 24.94], [-9.3, 1.34, 24.2], [-9.28, -0.84, 23.69], [-9.37, -5.01, 23.69], [-3.03, 4.6, 23.4], [-10.32, -2.93, 23.4], [-2.42, 2.6, 22.52], [-10.36, -0.12, 21.72], [-10.26, -2.37, 21.29], [-2.51, 4.79, 21.24], [-8.07, -2.39, 20.86], [-1.43, 1.32, 20.82], [-9.38, 1.23, 20.28], [-2.0, 4.44, 19.11], [-1.07, 2.44, 18.98], [-8.61, -2.36, 18.8], [-9.85, -3.28, 17.1], [-9.06, -0.04, 18.45], [-9.16, -4.9, 18.44], [-5.24, -1.37, 28.91], [-7.11, 2.23, 28.28], [-7.2, -1.93, 28.29], [-4.9, 2.04, 28.37], [-8.11, 0.09, 28.37], [-4.27, 0.01, 27.49], [-6.27, -2.81, 26.51], [-8.2, 0.64, 26.18], [-4.36, 2.15, 26.18], [-5.92, 0.46, 25.85], [-3.3, -1.4, 25.85], [-5.36, -1.53, 24.94], [-3.33, 1.34, 24.2], [-3.31, -0.84, 23.69], [-5.39, 0.63, 23.69], [-7.01, -1.04, 23.4], [-6.34, 2.71, 23.4], [-6.41, -3.03, 22.42], [-4.39, -0.21, 21.55], [-4.25, -2.4, 21.33], [-6.49, -0.75, 21.28], [-4.08, 2.99, 21.0], [-7.25, 1.3, 20.81], [-3.5, 1.14, 19.94], [-6.35, -2.15, 18.13], [-7.36, 1.48, 18.6], [-3.93, 3.46, 18.84], [-5.24, 1.85, 18.18], [-3.13, -0.41, 18.39], [-5.39, -0.23, 18.62]], "largest_force_eV_per_A": 0.02}, "notes_on_the_results": {"warnings": ["The joined cell has rearranged, moving an atom of S in NiS by 1.8 Å, and another search could end elsewhere.", "Alone, the slab of NiS has rearranged, moving an atom of Ni by 1.4 Å, much as in the joined cell. Its bare levels are that slab's, and the work is measured against it."]}, "run_times": ["structure search with the learned potential PET-MAD and D3 (90 atoms): 125 s on 16 vCPUs (Intel Xeon).", "r²SCAN+rVV10 relaxation of a slab in our DFT code, 2 runs (60 to 90 atoms): 93 to 383 s each on 16 vCPUs (Intel Xeon).", "r²SCAN+rVV10 single point of a slab in our DFT code, 2 runs (60 to 90 atoms): 114 to 312 s each on 16 vCPUs (Intel Xeon).", "r²SCAN+rVV10 relaxation of a slab in our DFT code (30 atoms): 53 s on 16 vCPUs (AMD EPYC).", "r²SCAN+rVV10 single point of a slab in our DFT code (30 atoms): 106 s on 16 vCPUs (AMD EPYC)."]}